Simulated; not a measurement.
{"material": "amorphous Al₆₄Y₃₆ oxide", "family": "silicate glasses and oxynitrides", "design": {"base": "Al", "second": "Y", "second_percent": 36, "third": null, "third_percent": 0, "fourth": null, "fourth_percent": 0, "nitrogen": 0}, "nominal_atomic_percent": {"Al": 25.6, "O": 60.0, "Y": 14.4}, "method": "One cell of this glass, which learned potentials quenched from the melt and DFT then relaxed. One cell's values scatter about the glass's. Springs kept the hot anions from pairing. So fast a quench leaves more disorder than a real glass has, and the composition may really crystallise or unmix. VASP then calculated the cells in r²SCAN+rVV10 at one k-point, without spin. A learned potential proposes how the ions follow a strain or a field, and directions in which it slides are pinned. That can leave one cell's modulus a fifth too high. The moduli are Voigt's averages, an upper bound. Neighbours are counted within 1.32 times the cation's usual distance to its three nearest anions, and their means are over the cations. The mean bond length averages each kind of bond's median. The formation energy is from the elements' crystals and molecules, with no correction. The electrons' responses are plain r²SCAN's. The spectrum is of independent electrons on a finer mesh, with the empty bands raised by HSE06's shift. Tauc's line is fitted where α is 30,000 to 200,000 per cm, and no gap is given where it ends well below the cells' lowest transitions. The index is at 633 nm, from ε∞ in a finite field, with that spectrum's dispersion.", "check_against_measurements": {"summary": "Against measurements on dense films and bulk glasses of oxides and oxynitrides, this method's mean error, and its root-mean-square error in a change, were: density 1% low and 5% (45 cases); Young's modulus 18% low and 21% (29 cases); index 1% high and 3% (34 cases); dielectric constant κ 3% low and 37% (76 cases); Tauc gap 13% low and 23% (31 cases, and 1 with no value). Over amorphous materials of all sorts, they were 1% high and 2% for 50 bond lengths, and 1% high and 13% for 53 coordination numbers. No formation energy or thermal conductivity was compared.", "properties": {"density": {"bar": "met", "least_change_taken_as_resolved": "12%"}, "Young's modulus": {"bar": "missed, with an error in a change of 21% (23% among films), against a bar of 11% and 64% for predicting no change", "least_change_taken_as_resolved": "26%"}, "refractive index": {"bar": "missed, with an error in a change of 4.1% among films, against a bar of 3.5% and 19% for predicting no change", "least_change_taken_as_resolved": "7%"}, "dielectric constant κ": {"bar": "missed, with an error in a change of 37% (45% among films), against a bar of 15% and 90% for predicting no change", "least_change_taken_as_resolved": "45%"}, "Tauc gap": {"bar": "missed, with an error in a change of 23%, against a bar of 9% and 39% for predicting no change", "least_change_taken_as_resolved": "26%"}, "mean bond length": {"bar": "missed, with an error in a change of 2.7% among films, against a bar of 2% and 22% for predicting no change", "least_change_taken_as_resolved": "4%"}, "mean coordination number": {"bar": "missed, with an error in a change of 13% (15% among films), against a bar of 10% and 69% for predicting no change", "least_change_taken_as_resolved": "17%"}}}, "atoms_in_the_cell": {"Al": 26, "O": 60, "Y": 14}, "density_g_per_cm3": 3.925, "youngs_modulus_gpa": 122.794, "mean_coordination": 5.15, "mean_bond_length_angstrom": 2.029, "formation_energy_ev_per_atom": -3.442, "static_dielectric_constant": 13.119, "refractive_index": 1.786, "tauc_gap_ev": 5.614, "bulk_modulus_gpa": 99.578, "shear_modulus_gpa": 47.43, "electronic_dielectric_constant": 3.124, "hse06_gap_between_levels_at_gamma_ev": 4.809, "failures": [], "structure_from_the_learned_potential": {"cubic_cell_side_angstrom": 10.728, "positions_angstrom": {"Al": [[8.937, 1.337, 6.805], [4.984, 6.146, 7.039], [4.035, 4.237, 4.566], [3.075, 6.285, 9.941], [6.827, 4.952, 4.218], [8.851, 9.265, 8.612], [2.269, 5.567, 6.965], [4.386, 0.659, 9.051], [5.828, 1.624, 0.897], [9.715, 5.242, 1.434], [6.741, 9.796, 10.419], [3.475, 2.322, 7.02], [8.606, 1.755, 2.096], [10.319, 4.179, 6.91], [9.729, 4.142, 3.87], [0.395, 8.223, 6.933], [2.019, 9.512, 3.339], [0.471, 1.801, 2.137], [0.77, 2.021, 5.221], [6.683, 10.031, 3.333], [7.289, 4.261, 0.371], [3.012, 0.959, 0.894], [6.772, 6.983, 9.498], [2.525, 10.577, 6.446], [6.853, 2.083, 4.55], [4.433, 5.186, 1.879]], "O": [[9.88, 2.905, 2.597], [7.829, 0.955, 3.456], [7.759, 7.91, 8.332], [3.305, 10.602, 10.259], [10.041, 1.025, 5.478], [0.062, 3.696, 5.255], [9.921, 0.715, 1.553], [7.985, 6.36, 4.095], [5.637, 0.566, 4.387], [1.176, 4.329, 7.684], [6.154, 10.623, 1.162], [0.303, 9.366, 3.3], [10.41, 8.415, 8.644], [1.64, 9.412, 7.311], [7.879, 6.001, 10.432], [3.081, 2.218, 8.781], [5.56, 8.661, 2.901], [5.846, 10.246, 8.942], [1.368, 1.594, 3.616], [1.17, 6.774, 6.564], [9.714, 8.43, 5.987], [9.147, 5.45, 7.299], [4.083, 0.462, 7.187], [9.853, 7.017, 1.086], [3.286, 4.527, 3.013], [1.4, 8.808, 0.909], [5.318, 7.84, 6.417], [9.442, 2.8, 7.577], [1.775, 1.429, 6.547], [3.667, 5.611, 5.693], [2.868, 10.105, 4.812], [6.345, 5.434, 5.932], [3.23, 2.888, 5.325], [6.253, 8.103, 0.089], [5.004, 3.26, 7.294], [8.097, 3.661, 4.509], [3.604, 6.555, 1.076], [5.635, 3.412, 4.189], [10.361, 4.482, 10.704], [5.573, 4.583, 0.714], [10.683, 5.314, 2.909], [3.675, 7.96, 9.723], [7.144, 3.629, 9.458], [8.081, 4.873, 1.904], [8.487, 10.545, 7.516], [5.286, 1.799, 10.01], [2.985, 10.503, 2.219], [7.336, 2.479, 1.168], [2.945, 4.539, 10.428], [5.965, 5.833, 8.483], [2.7, 7.9, 3.197], [1.558, 1.919, 0.772], [3.511, 5.805, 8.176], [1.338, 6.666, 9.975], [8.195, 9.154, 2.587], [4.286, 1.907, 1.698], [5.557, 5.903, 3.18], [7.262, 1.708, 6.257], [8.498, 9.75, 10.257], [7.258, 9.314, 5.034]], "Y": [[4.455, 7.536, 4.4], [1.826, 8.894, 9.521], [9.97, 9.273, 1.252], [3.717, 1.366, 3.753], [7.365, 7.114, 2.091], [6.209, 10.305, 6.688], [4.172, 8.758, 1.052], [9.353, 9.918, 4.487], [7.832, 7.23, 6.077], [7.253, 3.861, 7.405], [1.371, 3.356, 9.75], [1.445, 6.719, 1.829], [4.793, 3.837, 9.405], [9.899, 6.262, 9.403]]}}, "structure_relaxed_by_dft": {"cubic_cell_side_angstrom": 10.713, "positions_angstrom": {"Al": [[8.905, 1.339, 6.784], [4.95, 6.19, 7.04], [3.988, 4.274, 4.56], [3.065, 6.269, 9.919], [6.789, 4.951, 4.207], [8.835, 9.263, 8.604], [2.255, 5.531, 6.948], [4.378, 0.666, 9.05], [5.831, 1.657, 0.938], [9.711, 5.236, 1.44], [6.746, 9.807, 10.445], [3.45, 2.309, 7.012], [8.61, 1.754, 2.079], [10.304, 4.182, 6.906], [9.695, 4.134, 3.877], [0.389, 8.181, 6.915], [2.039, 9.497, 3.332], [0.483, 1.794, 2.143], [0.767, 2.006, 5.228], [6.673, 10.044, 3.259], [7.285, 4.27, 0.355], [3.039, 0.976, 0.898], [6.75, 6.998, 9.476], [2.564, 10.511, 6.436], [6.828, 2.076, 4.533], [4.421, 5.176, 1.87]], "O": [[9.875, 2.895, 2.608], [7.829, 0.962, 3.439], [7.723, 7.931, 8.304], [3.303, 10.579, 10.257], [10.023, 1.013, 5.471], [0.045, 3.676, 5.255], [9.924, 0.712, 1.532], [7.969, 6.345, 4.08], [5.632, 0.572, 4.336], [1.189, 4.267, 7.671], [6.193, 10.644, 1.221], [0.322, 9.346, 3.297], [10.393, 8.42, 8.619], [1.696, 9.305, 7.263], [7.855, 6.01, 10.412], [3.07, 2.195, 8.772], [5.573, 8.646, 2.849], [5.852, 10.261, 8.971], [1.368, 1.573, 3.626], [1.07, 6.672, 6.582], [9.708, 8.417, 5.958], [9.126, 5.454, 7.291], [4.091, 0.446, 7.189], [9.868, 7.0, 1.073], [3.238, 4.576, 3.005], [1.457, 8.76, 0.91], [5.267, 7.896, 6.46], [9.409, 2.806, 7.556], [1.788, 1.367, 6.526], [3.642, 5.656, 5.681], [2.923, 10.059, 4.798], [6.298, 5.466, 5.912], [3.174, 2.936, 5.339], [6.248, 8.115, 0.093], [4.988, 3.238, 7.28], [8.053, 3.654, 4.506], [3.603, 6.538, 1.053], [5.588, 3.415, 4.196], [10.353, 4.474, 10.698], [5.564, 4.564, 0.716], [10.662, 5.307, 2.927], [3.687, 7.936, 9.69], [7.121, 3.626, 9.43], [8.076, 4.872, 1.893], [8.472, 10.531, 7.502], [5.238, 1.801, 10.055], [2.995, 10.504, 2.221], [7.35, 2.498, 1.153], [2.942, 4.528, 10.425], [5.943, 5.842, 8.468], [2.742, 7.89, 3.186], [1.57, 1.914, 0.779], [3.49, 5.785, 8.161], [1.332, 6.652, 9.918], [8.201, 9.139, 2.553], [4.292, 1.931, 1.742], [5.542, 5.891, 3.166], [7.235, 1.694, 6.234], [8.502, 9.731, 10.259], [7.225, 9.28, 4.997]], "Y": [[4.505, 7.595, 4.404], [1.84, 8.876, 9.494], [10.003, 9.245, 1.25], [3.707, 1.378, 3.775], [7.355, 7.108, 2.065], [6.2, 10.235, 6.705], [4.128, 8.729, 1.048], [9.326, 9.9, 4.461], [7.856, 7.209, 6.06], [7.219, 3.858, 7.37], [1.363, 3.341, 9.758], [1.476, 6.664, 1.874], [4.784, 3.832, 9.386], [9.898, 6.263, 9.403]]}}, "run_times": ["melt and quench on the learned potential PET-MAD-S 1.6 (with VASP's single points, to correct its pressure), 6 runs (100 atoms): 6,286 to 6,564 s each on 4 vCPUs (AMD EPYC).", "r²SCAN+rVV10 relaxation in VASP, 6 runs (100 atoms): 388 to 1,142 s each on 16 vCPUs (AMD EPYC).", "r²SCAN response to a field in VASP, 4 runs (100 atoms): 1,423 to 3,495 s each on 16 vCPUs (AMD EPYC).", "r²SCAN+rVV10 force constants in VASP, 4 runs (100 atoms): 542 to 680 s each on 16 vCPUs (AMD EPYC).", "r²SCAN+rVV10 elastic constants in VASP, 6 runs (100 atoms): 676 to 1,004 s each on 16 vCPUs (AMD EPYC, Intel Xeon).", "HSE06 levels in VASP, 4 runs (100 atoms): 128 to 285 s each on 16 vCPUs (AMD EPYC, Intel Xeon).", "r²SCAN optical spectrum in VASP, 4 runs (100 atoms): 682 to 704 s each on 16 vCPUs (AMD EPYC)."]}